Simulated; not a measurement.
{"material": "Fm-3m ThN(100) on Fm-3m ScSe(100)", "family": "joints between two conductors", "design": {"substrate": "ScSe", "film": "ThN", "fit": 1}, "method": "One abrupt interface between two stoichiometric slabs in vacuum, at 0 K, with the film strained to the substrate. Indices are on the axes of each space group's standard setting. Each crystal was relaxed beforehand in r²SCAN+rVV10 in VASP. The learned potential PET-MAD ranked its faces and endings, and with D3 chose the arrangement, and but for magnetic metals and some other magnets set the film's thinning and inner displacements and each slab's far face, which DFT holds as they are. r²SCAN+rVV10 in our DFT code (PAW, 480 eV, dipole correction) relaxed up to 6 Å on each side of the interface, and the same atoms of each slab alone, for up to three pairs of endings. The values are those of the pair with the highest work of separation less the cost of its two cuts, which is the potential's less what the bare slabs gain in DFT.", "check_against_measurements": {"summary": "The works were compared with published values for 30 pairs. The 6 pairs of solid elements, whose values rest on estimated surface energies, were 0.27 J/m² off (root mean square), but the 24 of a metal on a carbide, nitride or boride, mostly measured as liquid drops and then raised by 28% (the median by which the solid metals' calculated surface energies exceed their liquids' measured surface tensions), were 1.3 J/m² too high on average, and their differences hardly beat predicting none (1.15 against 1.26 J/m²). The work functions of 41 faces, nearly all of elements, were 0.31 eV off, and 0.11 eV too low on average. Works between other compounds, and the distance, are unchecked. About a fifth of the library was added after this comparison: most of its magnets, ordered alloys and semimetals, every crystal of over 24 atoms, and those with Pr, Nd or a noble gas.", "properties": {"work of separation": {"bar": "missed, with an error in a change of 1.18 J/m², against a bar of 0.45 and 1.44 for predicting no change", "least_change_taken_as_resolved": "1.45 J/m²"}, "contact potential": {"bar": "missed, with an error in a change of 0.41 eV, against a bar of 0.30 and 0.82 for predicting no change", "least_change_taken_as_resolved": "0.45 eV"}}}, "warnings": ["Nothing tests how far the two crystals would react in time, or whether this interface could be grown. Other faces, endings or oxygen contents can give very different values."], "substrate": {"formula": "ScSe", "space_group": "Fm-3m", "lattice_lengths_A": [5.454, 5.454, 5.454], "face": "(100)", "cells_in_the_ending": 1, "outer_planes_before_relaxing": "ScSe, ScSe at 2.7 Å", "on_the_relaxed_bare_face": "each element's outermost atom lies at a depth of 0.0 Å for Se and 0.5 Å for Sc", "bare_work_function_eV": 3.03}, "film": {"formula": "ThN", "space_group": "Fm-3m", "lattice_lengths_A": [5.16, 5.16, 5.16], "face": "(100)", "cells_in_the_ending": 1, "outer_planes_before_relaxing": "ThN, ThN at 2.6 Å", "on_the_relaxed_bare_face": "each element's outermost atom lies at a depth of 0.0 Å for N and 0.0 Å for Th", "note": "The lattice lengths are the unstrained crystal's, and the bare levels the strained film's.", "bare_work_function_eV": 2.51}, "fit": "9 cells of ThN(100) on 8 of ScSe(100), with [01-1] along [001], in 119.0 Å² and 170 atoms; the film is strained by −0.4% and −0.4% in the plane and +0.5% along its normal", "values": {"work_of_separation_J_per_m2": 1.08, "shortest_distance_across_A": 2.2, "contact_potential_eV": -0.52}, "standard_errors": {}, "definitions": {"work_of_separation_J_per_m2": "The energy to part the interface into two relaxed slabs, with the film still strained.", "shortest_distance_across_A": "The shortest distance between an atom of the substrate and one of the film.", "contact_potential_eV": "The film's work function less the substrate's, on the bare faces that join."}, "search": ["the learned potential PET-MAD, with D3's dispersion, relaxed 32 placings, and has a work of separation of 1.06 J/m² for this one", "ScSe ends, before relaxing and in one cell of its face, in ScSe, ScSe at 2.7 Å", "ThN ends, before relaxing and in one cell of its face, in ThN, ThN at 2.6 Å"], "other_endings": [], "bonding": "shortest distance across 2.20 Å (N–Sc, the film's atom first); contacts within 1.17 times their covalent radii and 0.7 Å of both atoms' shortest: N–Sc 0.8 per nm² at 2.20 Å, Th–Se 10.1 per nm² at 3.12–3.56 Å, Th–Sc 4.2 per nm² at 3.54–3.64 Å", "structure": {"cell_A": [[7.713, 7.713, 0.0], [-7.713, 7.713, 0.0], [0.0, 0.0, 38.4]], "symbols": "Sc Se Sc Se Sc Se Sc Se Sc Se Sc Se Sc Se Sc Se Sc Se Sc Se Sc Se Sc Se Sc Se Sc Se Sc Se Sc Se Sc Se Sc Se Sc Se Sc Se Sc Se Sc Se Sc Se Sc Se Sc Se Sc Se Sc Se Sc Se Sc Se Sc Se Sc Se Sc Se Sc Se Sc Se Sc Se Sc Se Sc Se Sc Se Sc Se Sc Se Th N Th N Th N Th N Th N Th N Th N Th N Th N Th N Th N Th N Th N Th N Th N Th N Th N Th N Th N Th N Th N Th N Th N Th N Th N Th N Th N Th N Th N Th N Th N Th N Th N Th N Th N Th N Th N Th N Th N Th N Th N Th N Th N Th N Th N", "substrate_atoms": 80, "positions_from_the_learned_potential_A": [[3.85, 11.56, 7.44], [-1.93, 5.77, 7.09], [-1.93, 5.77, 9.87], [3.85, 11.56, 10.01], [-3.86, 3.86, 12.66], [-1.93, 5.78, 12.66], [-1.91, 5.8, 15.49], [-3.85, 3.86, 15.47], [-3.85, 3.87, 18.6], [-1.93, 5.78, 18.25], [-3.86, 7.7, 7.44], [-1.93, 9.63, 7.09], [-1.93, 9.63, 9.87], [-3.86, 7.7, 10.01], [-3.86, 7.71, 12.66], [-1.93, 9.64, 12.66], [-1.91, 9.64, 15.44], [-3.85, 7.71, 15.31], [-3.85, 7.74, 17.91], [-1.93, 9.66, 18.18], [-0.0, 15.42, 7.44], [-5.79, 9.63, 7.09], [-5.79, 9.63, 9.87], [-0.0, 15.42, 10.01], [0.0, 0.0, 12.66], [1.93, 1.93, 12.66], [-5.79, 9.64, 15.45], [0.0, 0.0, 15.3], [0.01, 0.01, 17.89], [1.95, 1.95, 18.18], [-0.0, 3.85, 7.44], [1.93, 5.77, 7.09], [1.93, 5.77, 9.87], [-0.0, 3.85, 10.01], [0.0, 3.86, 12.66], [1.93, 5.78, 12.66], [1.92, 5.8, 15.45], [-0.0, 3.86, 15.31], [0.03, 3.86, 17.91], [1.95, 5.78, 18.19], [-0.0, 7.7, 7.44], [1.93, 9.63, 7.09], [1.93, 9.63, 9.87], [-0.0, 7.7, 10.01], [0.0, 7.71, 12.66], [1.93, 9.64, 12.66], [1.93, 9.64, 15.48], [0.0, 7.72, 15.3], [0.01, 7.72, 17.89], [1.95, 9.66, 18.25], [-0.0, 11.56, 7.44], [1.93, 13.49, 7.09], [1.93, 13.49, 9.87], [-0.0, 11.56, 10.01], [-0.0, 11.57, 12.66], [1.93, 13.5, 12.66], [-5.79, 5.8, 15.48], [0.01, 11.57, 15.31], [-0.01, 11.58, 17.91], [-5.77, 5.79, 18.25], [-3.86, 11.56, 7.44], [-1.93, 13.49, 7.09], [-1.93, 13.49, 9.87], [-3.86, 11.56, 10.01], [3.86, 3.86, 12.66], [5.78, 5.78, 12.66], [-1.91, 13.51, 15.45], [3.86, 3.86, 15.26], [-3.85, 11.58, 17.79], [5.78, 5.78, 18.18], [3.85, 7.7, 7.44], [5.78, 9.63, 7.09], [5.78, 9.63, 9.87], [3.85, 7.7, 10.01], [3.86, 7.71, 12.66], [-1.93, 1.93, 12.66], [-1.92, 1.92, 15.48], [3.86, 7.72, 15.31], [3.87, 7.7, 17.91], [-1.94, 1.95, 18.24], [1.28, 11.6, 31.31], [-3.86, 3.9, 31.24], [-3.86, 3.89, 28.79], [1.28, 11.61, 28.93], [1.28, 11.61, 26.28], [-3.87, 3.89, 26.28], [-3.87, 3.89, 23.66], [1.26, 11.61, 23.64], [1.3, 11.6, 21.12], [-3.87, 3.89, 20.86], [-3.86, 6.46, 31.31], [-1.29, 6.47, 31.24], [-1.29, 6.46, 28.79], [-3.86, 6.46, 28.93], [-3.87, 6.47, 26.28], [-1.3, 6.47, 26.28], [-1.3, 6.45, 23.76], [-3.87, 6.48, 23.63], [-3.86, 6.44, 21.13], [-1.28, 6.49, 21.42], [-1.29, 9.03, 31.31], [1.28, 9.04, 31.24], [1.28, 9.03, 28.79], [-1.29, 9.04, 28.93], [-1.3, 9.04, 26.28], [1.28, 9.04, 26.28], [1.28, 9.04, 23.76], [-1.29, 9.03, 23.65], [-1.3, 9.04, 21.15], [1.26, 9.03, 21.42], [3.85, 9.03, 31.31], [-1.29, 1.33, 31.24], [-1.29, 1.32, 28.79], [3.85, 9.04, 28.93], [3.85, 9.04, 26.28], [-1.3, 1.32, 26.28], [-1.3, 1.32, 23.76], [3.85, 9.03, 23.63], [3.84, 9.04, 21.12], [-1.28, 1.32, 21.42], [-1.29, 3.89, 31.31], [1.28, 3.9, 31.24], [1.28, 3.89, 28.79], [-1.29, 3.89, 28.93], [-1.3, 3.89, 26.28], [1.28, 3.89, 26.28], [1.26, 3.89, 23.77], [-1.29, 3.89, 23.63], [-1.31, 3.88, 21.12], [1.31, 3.9, 21.36], [1.28, 6.46, 31.31], [3.85, 6.47, 31.24], [3.85, 6.46, 28.79], [1.28, 6.46, 28.93], [1.28, 6.47, 26.28], [3.85, 6.47, 26.28], [3.85, 6.48, 23.77], [1.27, 6.47, 23.65], [1.28, 6.45, 21.15], [3.84, 6.43, 21.36], [6.42, 6.46, 31.31], [-6.44, 6.47, 31.24], [-6.43, 6.46, 28.79], [6.42, 6.46, 28.93], [6.42, 6.47, 26.28], [-6.44, 6.47, 26.28], [-6.43, 6.45, 23.76], [6.42, 6.47, 23.65], [6.41, 6.45, 21.15], [-6.44, 6.49, 21.42], [1.28, 1.32, 31.31], [-3.86, 9.04, 31.24], [-3.86, 9.03, 28.79], [1.28, 1.32, 28.93], [1.28, 1.32, 26.28], [-3.87, 9.04, 26.28], [-3.86, 9.01, 23.77], [1.27, 1.32, 23.65], [1.3, 1.33, 21.15], [-3.86, 9.08, 21.36], [3.85, 3.89, 31.31], [-1.29, 11.61, 31.24], [-1.29, 11.6, 28.79], [3.85, 3.89, 28.93], [3.85, 3.89, 26.28], [-1.3, 11.61, 26.28], [-1.28, 11.6, 23.77], [3.85, 3.89, 23.63], [3.85, 3.9, 21.23], [-1.34, 11.61, 21.36]], "relaxed_positions_A": [[3.85, 11.56, 7.44], [-1.93, 5.77, 7.09], [-1.93, 5.77, 9.87], [3.85, 11.56, 10.01], [-3.86, 3.86, 12.66], [-1.93, 5.78, 12.66], [-1.92, 5.8, 15.59], [-3.86, 3.86, 15.45], [-3.86, 3.87, 18.64], [-1.92, 5.8, 18.36], [-3.86, 7.7, 7.44], [-1.93, 9.63, 7.09], [-1.93, 9.63, 9.87], [-3.86, 7.7, 10.01], [-3.86, 7.71, 12.66], [-1.93, 9.64, 12.66], [-1.92, 9.64, 15.49], [-3.85, 7.7, 15.31], [-3.85, 7.71, 17.88], [-1.94, 9.66, 18.26], [-0.0, 15.42, 7.44], [-5.79, 9.63, 7.09], [-5.79, 9.63, 9.87], [-0.0, 15.42, 10.01], [0.0, 0.0, 12.66], [1.93, 1.93, 12.66], [-5.79, 9.64, 15.49], [0.0, 0.0, 15.28], [0.0, 0.01, 17.83], [1.94, 1.95, 18.26], [-0.0, 3.85, 7.44], [1.93, 5.77, 7.09], [1.93, 5.77, 9.87], [-0.0, 3.85, 10.01], [0.0, 3.86, 12.66], [1.93, 5.78, 12.66], [1.92, 5.79, 15.5], [-0.01, 3.86, 15.31], [-0.01, 3.86, 17.89], [1.95, 5.78, 18.27], [-0.0, 7.7, 7.44], [1.93, 9.63, 7.09], [1.93, 9.63, 9.87], [-0.0, 7.7, 10.01], [0.0, 7.71, 12.66], [1.93, 9.64, 12.66], [1.92, 9.63, 15.59], [0.0, 7.72, 15.28], [0.01, 7.72, 17.83], [1.93, 9.64, 18.36], [-0.0, 11.56, 7.44], [1.93, 13.49, 7.09], [1.93, 13.49, 9.87], [-0.0, 11.56, 10.01], [0.0, 11.57, 12.66], [1.93, 13.5, 12.66], [-5.79, 5.8, 15.58], [0.01, 11.57, 15.31], [0.01, 11.58, 17.89], [-5.79, 5.8, 18.36], [-3.86, 11.56, 7.44], [-1.93, 13.49, 7.09], [-1.93, 13.49, 9.87], [-3.86, 11.56, 10.01], [3.86, 3.86, 12.66], [5.78, 5.78, 12.66], [-1.92, 13.51, 15.5], [3.86, 3.86, 15.24], [-3.85, 11.57, 17.75], [5.77, 5.78, 18.27], [3.85, 7.7, 7.44], [5.78, 9.63, 7.09], [5.78, 9.63, 9.87], [3.85, 7.7, 10.01], [3.86, 7.71, 12.66], [-1.93, 1.93, 12.66], [-1.92, 1.92, 15.59], [3.86, 7.73, 15.31], [3.86, 7.73, 17.89], [-1.92, 1.93, 18.36], [1.28, 11.6, 31.49], [-3.86, 3.89, 31.42], [-3.86, 3.89, 28.97], [1.28, 11.6, 29.11], [1.28, 11.61, 26.46], [-3.87, 3.89, 26.46], [-3.86, 3.89, 23.81], [1.24, 11.61, 23.73], [1.33, 11.6, 21.27], [-3.86, 3.89, 20.84], [-3.86, 6.46, 31.49], [-1.29, 6.47, 31.42], [-1.29, 6.46, 28.97], [-3.86, 6.46, 29.11], [-3.87, 6.46, 26.46], [-1.29, 6.46, 26.46], [-1.3, 6.46, 23.94], [-3.87, 6.51, 23.73], [-3.86, 6.41, 21.27], [-1.26, 6.5, 21.54], [-1.29, 9.03, 31.49], [1.28, 9.04, 31.42], [1.28, 9.03, 28.97], [-1.29, 9.03, 29.11], [-1.29, 9.03, 26.46], [1.28, 9.03, 26.46], [1.28, 9.04, 23.94], [-1.29, 9.03, 23.68], [-1.3, 9.04, 21.26], [1.24, 8.99, 21.54], [3.85, 9.03, 31.49], [-1.29, 1.32, 31.42], [-1.29, 1.32, 28.97], [3.85, 9.03, 29.11], [3.85, 9.03, 26.46], [-1.29, 1.32, 26.46], [-1.3, 1.33, 23.94], [3.85, 8.99, 23.73], [3.85, 9.08, 21.27], [-1.25, 1.28, 21.55], [-1.29, 3.89, 31.49], [1.28, 3.89, 31.42], [1.28, 3.89, 28.97], [-1.29, 3.89, 29.11], [-1.29, 3.89, 26.46], [1.28, 3.89, 26.46], [1.26, 3.89, 23.93], [-1.25, 3.89, 23.73], [-1.34, 3.89, 21.27], [1.36, 3.89, 21.54], [1.28, 6.46, 31.49], [3.85, 6.47, 31.42], [3.85, 6.46, 28.97], [1.28, 6.46, 29.11], [1.28, 6.46, 26.46], [3.85, 6.46, 26.46], [3.85, 6.48, 23.93], [1.27, 6.47, 23.68], [1.28, 6.46, 21.26], [3.85, 6.38, 21.54], [6.42, 6.46, 31.49], [-6.43, 6.47, 31.42], [-6.43, 6.46, 28.97], [6.42, 6.46, 29.11], [6.42, 6.46, 26.46], [-6.44, 6.46, 26.46], [-6.43, 6.46, 23.94], [6.42, 6.47, 23.68], [6.42, 6.46, 21.26], [-6.47, 6.5, 21.54], [1.28, 1.32, 31.49], [-3.86, 9.04, 31.42], [-3.86, 9.03, 28.97], [1.28, 1.32, 29.11], [1.28, 1.32, 26.46], [-3.87, 9.03, 26.46], [-3.87, 9.02, 23.93], [1.27, 1.32, 23.68], [1.28, 1.32, 21.26], [-3.86, 9.12, 21.55], [3.85, 3.89, 31.49], [-1.29, 11.61, 31.42], [-1.29, 11.6, 28.97], [3.85, 3.89, 29.11], [3.85, 3.89, 26.46], [-1.29, 11.61, 26.46], [-1.28, 11.61, 23.93], [3.85, 3.89, 23.7], [3.85, 3.9, 21.28], [-1.38, 11.61, 21.55]], "largest_force_eV_per_A": 0.077}, "run_times": ["structure search with the learned potential PET-MAD and D3 (170 atoms): 200 s on 16 vCPUs (AMD EPYC).", "r²SCAN+rVV10 relaxation of a slab in our DFT code, 2 runs (90 to 170 atoms): 1,135 to 2,830 s each on 16 vCPUs (AMD EPYC, Intel Xeon).", "r²SCAN+rVV10 single point of a slab in our DFT code (170 atoms): 843 s on 60 vCPUs (AMD EPYC).", "r²SCAN+rVV10 relaxation of a slab in our DFT code (80 atoms): 77 s on 16 vCPUs (Intel Xeon).", "r²SCAN+rVV10 single point of a slab in our DFT code (80 atoms): 66 s on 16 vCPUs (Intel Xeon).", "r²SCAN+rVV10 single point of a slab in our DFT code (90 atoms): 796 s on 16 vCPUs (Intel Xeon)."]}